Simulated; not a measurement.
{"formula": "Y2Hf3Si4", "space_group": "P2_1/c", "property": "relaxed structure and formation energy", "method": {"name": "r²SCAN", "program": "dft", "known_error": "On alloys and other crystals with few anions or none in our tests, it missed measured formation enthalpies by 0.05 eV per atom and volumes by 1.5% on average. Its competing phases and elements may have used any of our builds. Put on one zero, their energies agreed within 0.13 meV per atom in nine of ten, but about one magnetic run in fifty ended in another state."}, "notes": ["A learned potential took the relaxation's first steps, and DFT finished it. No distortion of lower symmetry was looked for, except any that an order of spins or orbitals brings, so the crystal may be unstable against one.", "The values with spin–orbit coupling rest on a further run, with no atom moved. All the others leave it out.", "The hull is built from a list of measured and predicted phases of these elements, in the same method. Most of those were relaxed by a learned potential and then loosely by DFT, which in a few left the potential's cell as it was.", "In our tests the cohesive energies of 22 transition metals missed by 0.4 eV per atom on average, and a compound carries its elements' errors in proportion.", "The states at the Fermi level are averaged over about 0.1 eV.", "A label such as Hf1 counts that element's sites, in the structure's order.", "The formation energy is relative to hcp Y (ferromagnetic in r²SCAN, unlike the real metal; the moments lower that metal by about 40 meV per Y atom), hcp Hf and diamond Si."], "values": {"formation_energy_eV_per_atom": -0.884, "energy_above_hull_meV_per_atom": 0, "cohesive_energy_eV_per_atom": 6.0, "band_gap_eV": 0.0, "states_at_fermi_level_per_eV_per_atom": 0.61, "unenhanced_sommerfeld_coefficient_mJ_per_K2_per_mol_of_atoms": 1.44, "density_g_per_cm3": 7.78, "volume_Å3_per_atom": 19.58, "magnetic_order": "none", "formation_energy_with_spin_orbit_eV_per_atom": -0.885, "band_gap_with_spin_orbit_eV": 0.0, "states_at_fermi_level_with_spin_orbit_per_eV_per_atom": 0.6, "dimensions_of_bonding": 3, "is_polar": false, "nearest_neighbours_Å": {"Si–Si": 2.53, "Hf–Si": 2.68, "Y–Si": 2.88}, "neighbours": {"Y": "7 Si at 2.88 to 3.28 Å, 4 Hf at 3.38 to 3.53 Å and 3 Y (1 at 3.61 and 2 at 3.71 Å)", "Hf1": "6 Si (2 at 2.78, 2 at 2.88 and 2 at 2.89 Å), 4 Hf (2 at 3.12 and 2 at 3.16 Å) and 4 Y (2 at 3.38 and 2 at 3.42 Å)", "Hf2": "6 Si at 2.68 to 2.78 Å, 4 Hf (1 at 3.12, 1 at 3.16 and 2 at 3.67 Å) and 2 Y at 3.47 and 3.53 Å", "Si1": "1 Si at 2.54 Å, 5 Hf at 2.68 to 2.88 Å and 3 Y (1 at 2.92, 1 at 2.98 and 1 at 3.08 Å)", "Si2": "1 Si at 2.53 Å, 4 Hf (1 at 2.70, 2 at 2.78 and 1 at 2.89 Å) and 4 Y at 2.88 to 3.28 Å"}, "lowest_mixture_of_other_formulas": [{"formula": "Hf3Si2", "space_group": "P4/mbm", "share_of_atoms": 0.556, "formation_energy_eV_per_atom": -0.843, "structure_is_from": "the Materials Project"}, {"formula": "YSi", "space_group": "Cmcm", "share_of_atoms": 0.444, "formation_energy_eV_per_atom": -0.9, "structure_is_from": "the Materials Project"}], "energy_above_that_mixture_meV_per_atom": -16}, "structure": {"cell": {"a": 7.257, "b": 7.261, "c": 7.049, "beta": 108.36}, "sites": [["Y", "4e", 0.3096, 0.171, 0.4284], ["Hf", "2a", 0, 0, 0], ["Hf", "4e", 0.2469, 0.6793, 0.2505], ["Si", "4e", 0.008, 0.1237, 0.6294], ["Si", "4e", 0.4175, 0.5329, 0.6299]], "relaxed_in": "r²SCAN", "before_relaxation": {"source": "a calculated one from the Alexandria database", "space_group": "P2_1/c", "cell": {"a": 7.274, "b": 7.273, "c": 7.066, "beta": 108.46}, "sites": [["Y", "4e", 0.3096, 0.1709, 0.429], ["Hf", "2a", 0, 0, 0], ["Hf", "4e", 0.2474, 0.6795, 0.2508], ["Si", "4e", 0.0087, 0.1242, 0.6299], ["Si", "4e", 0.4177, 0.5329, 0.631]]}}, "notes_on_the_results": {"notes": ["Another structure of this formula, one built by analogy with a form of Tb₂Hf₃Si₄, in space group P4_12_12, lies 1 meV per atom below the crystal, which counts as a tie, and has nearly the same volume.", "No lower state came from starting with parallel or opposed spins. The first, coarse run had moments, which died in the relaxation."]}, "run_times": {"relaxation_and_ground_state": ["The learned potential PET-MAD, first guess at the structure, which DFT may not use (18 atoms): 12 s on 4 vCPUs (AMD EPYC).", "r²SCAN single point (18 atoms, 36 k-points, spin-polarised): 42 s on 4 vCPUs (AMD EPYC).", "r²SCAN single point, 12 runs: from 9 s (18 atoms, 96 k-points, light settings) to 69 s (36 atoms, 48 k-points, spin-polarised, light settings) on 16 vCPUs (AMD EPYC), summing to 5.8 min.", "r²SCAN relaxation, 2 runs (18 atoms, 120 k-points, spin-polarised, 5 steps): 48 to 52 s each on 16 vCPUs (AMD EPYC).", "r²SCAN single point with band energies (18 atoms, 150 k-points, bands at 199 k-points): 30 s on 16 vCPUs (AMD EPYC).", "r²SCAN single point with density of states (18 atoms, 48 k-points, 384-point k-mesh for the density of states): 24 s on 16 vCPUs (AMD EPYC).", "r²SCAN+SOC single point with density of states (18 atoms, 48 k-points, 384-point k-mesh for the density of states): 63 s on 16 vCPUs (AMD EPYC).", "Together these used 2.6 vCPU-hours."]}}